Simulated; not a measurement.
{"reaction": "WCl5(OiPr) → WCl4(OiPr) + Cl", "what": "Loss of Cl from pentachloro(isopropoxo)tungsten as a radical, in the gas", "ligands": {"OiPr": "isopropoxo"}, "about": "Each species is calculated as one uncharged molecule in vacuum, in its lowest form found, whatever its form in a real solid, liquid or vapour. Molecules are chosen to fill series, and some have never been made.", "series": ["Loss of Cl from WCl5Z as a radical, in the gas", "Loss of Cl from WClₙ(OiPr)₆₋ₙ as a radical, in the gas"], "method": {"program": "The DFT code, in Gaussian basis sets, with all electrons and scalar relativity (X2C).", "structures": "Shapes, conformers and spins were searched with the learned potential OrbMol-v2. The lowest few of each spin were then relaxed in PBE0-D3(BJ), which also gave the harmonic vibrations. That used x2c-TZVPPall on C and H, and the energies' basis on other atoms.", "energies": "Single points on those structures, each with a search for lower electronic states, in x2c-TZVPPall (quadruple zeta from K on) with added diffuse functions, and with no counterpoise correction. Open shells are unrestricted, and so is a singlet where that lowers it. Each species has the spin that is lowest in ωB97M-V, which is the main method. ωB97M(2) is a double hybrid. Its second-order term can fail badly for a partly filled d shell, above all in the first row.", "CCSD(T)": "On restricted Hartree–Fock orbitals, in x2c-TZVPPall, plus MP2's change on going to x2c-QZVPPall with added diffuse functions. Hf to Hg instead have cc-pwCVTZ-PP and cc-pwCVQZ-PP, with core potentials. The valence is correlated, with any shells just under it, and the rest is frozen. It isn't extrapolated to a complete basis.", "thermal_terms": "An ideal gas at 1 bar, of rigid rotors with PBE0-D3(BJ)'s unscaled harmonic vibrations. The entropy of modes under about 100 cm⁻¹ is damped by Grimme's formula. Only one conformer counts, so entropies and free energies of floppy molecules are rough. All the methods share these terms, and the spin–orbit shift.", "charges_and_bond_orders": "Intrinsic charges and spin populations come from the DFT code's own form of intrinsic atomic orbitals, and bond orders are Wiberg–Mayer indices in similar orbitals.", "spin_orbit_coupling": "Its shift is that of self-consistent two-component PBE0, in a triple-zeta basis with spin–orbit core potentials on heavy atoms. A light degenerate radical has its first-order lowering instead, and a free F, Cl or Br atom has its hydride's shift plus that lowering (an atom's from the DFT code's built-in PBE atom)."}, "check_against_measurements": "On 30 measured transition metals' bond enthalpies (nearly all to F, Cl or methyl, and none of them to Zr or Hf), ωB97M-V is off by a mean of 18 kJ/mol (4.8%), and passes the marks that were set beforehand. Its changes between like molecules are 23% off, and 47 of the 49 clear ones have the right sign. The other methods' mean errors are PBE0-D3(BJ) 3.7%, r²SCAN-D4 6.2%, ωB97M(2) 5.3%, CCSD(T) 3.8% on 25. CCSD(T)'s leaves out 1 case with a free Cu atom or opposed spins, withheld by a rule made after this check showed that such values can be far off.", "check_of_the_search": "Of 139 random reactions that were searched again, with 2.5 times the effort and other random starts, 0 of 263 species and 2 of 32 saddles came out over 4 kJ/mol lower. The largest fall in a barrier was 41 kJ/mol (13%). The reaction enthalpies moved by a mean of 0.1 kJ/mol (0.04%). That leaves out 1 whose repeat hadn't ended.", "products_less_reactants": {"enthalpy_at_298_K_kJ_per_mol": {"ωB97M-V": 199.9, "PBE0-D3(BJ)": 228.9, "r²SCAN-D4": 256.3, "ωB97M(2)": 225.3, "CCSD(T)": 216.9}, "agreement": "The 5 values agree on its sign. They span 56 kJ/mol, or 28% of ωB97M-V's.", "its_parts_kJ_per_mol": {"ωB97M-V electronic energy": 209.3, "spin–orbit shift": -7.3, "PBE0-D3(BJ) zero-point energy": -4.6, "heating to 298 K": 2.5}, "PBE0-D3(BJ)_entropy_at_298_K_J_per_mol_K": 142, "ωB97M-V_Gibbs_energy_at_1_bar_kJ_per_mol": {"298 K": 158, "500 K": 129, "700 K": 101}, "D3(BJ)_dispersion's_part_of_PBE0's_value_kJ_per_mol": 13.6}, "the_broken_bond_in_PBE0-D3(BJ)": {"ligand": "Cl", "distances_Å": {"W–Cl": 2.327}, "bond_order": 0.82, "relaxed_force_constant_N_per_m": 188, "ligand's_intrinsic_charge_e": -0.31, "ligand's_Bader_charge_e": -0.5, "electronic_energy_to_part_the_unrelaxed_fragments_kJ_per_mol": 324, "their_relaxation_afterwards_kJ_per_mol": {"the rest": -85, "the ligand": 0}}, "ceilings_on_the_rate": {"method": "A rough ceiling, as no path was searched: the equilibrium constant, times the rate at which the two products would rejoin if every collision of hard spheres 5 Å across did so, and at most kT/h. A barrier to rejoining, a change of spin or the need to line up makes the real rate lower, perhaps by powers of ten. It's the forward rate alone, in the high-pressure limit, so a small molecule at a reactor's pressure can be far slower, and a surface far faster. The rates aren't checked against measurements, and an error of 10 kJ/mol changes one 8-fold at 300 °C. The methods share their entropies, whose error can be tenfold too, and isn't in the spread.", "200 °C": {"log10_of_the_rate_per_s": {"ωB97M-V": -4.8, "PBE0-D3(BJ)": -8.0, "r²SCAN-D4": -11.1, "ωB97M(2)": -7.6, "CCSD(T)": -6.7}, "spread_across_methods_in_powers_of_ten": 6.2, "in_ωB97M-V": {"set_by": "the products' parting", "ΔH_kJ_per_mol": 200, "log10_of_the_prefactor_of_exp(−ΔH/RT)_per_s": 17.2}}, "300 °C": {"log10_of_the_rate_per_s": {"ωB97M-V": -1.0, "PBE0-D3(BJ)": -3.7, "r²SCAN-D4": -6.2, "ωB97M(2)": -3.4, "CCSD(T)": -2.6}, "spread_across_methods_in_powers_of_ten": 5.1, "in_ωB97M-V": {"set_by": "the products' parting", "ΔH_kJ_per_mol": 200, "log10_of_the_prefactor_of_exp(−ΔH/RT)_per_s": 17.2}}, "400 °C": {"log10_of_the_rate_per_s": {"ωB97M-V": 1.6, "PBE0-D3(BJ)": -0.6, "r²SCAN-D4": -2.8, "ωB97M(2)": -0.3, "CCSD(T)": 0.3}, "spread_across_methods_in_powers_of_ten": 4.4, "in_ωB97M-V": {"set_by": "the products' parting", "ΔH_kJ_per_mol": 200, "log10_of_the_prefactor_of_exp(−ΔH/RT)_per_s": 17.1}}}, "species": [{"species": "WCl5(OiPr)", "name": "pentachloro(isopropoxo)tungsten", "formula": "C3H7Cl5OW", "spin": "singlet", "starts_relaxed": {"by the learned potential": 32, "by DFT, until clearly higher": 3}, "in_PBE0-D3(BJ)": {"bonds_to_the_centre": [{"ligand": "Cl", "count": 3, "distances_Å": {"W–Cl": 2.296}, "bond_order": 0.9, "relaxed_force_constant_N_per_m": 223, "ligand's_intrinsic_charge_e": -0.29}, {"ligand": "Cl", "count": 1, "distances_Å": {"W–Cl": 2.31}, "bond_order": 0.85, "relaxed_force_constant_N_per_m": 183, "ligand's_intrinsic_charge_e": -0.3}, {"ligand": "Cl", "count": 1, "distances_Å": {"W–Cl": 2.327}, "bond_order": 0.82, "relaxed_force_constant_N_per_m": 188, "ligand's_intrinsic_charge_e": -0.31}, {"ligand": "OiPr", "count": 1, "distances_Å": {"W–O": 1.801}, "bond_order": 1.18, "relaxed_force_constant_N_per_m": 503, "ligand's_intrinsic_charge_e": -0.04}], "angles_degrees": {"Cl–W–Cl": [87, 88, 89, 91, 93, 177, 180], "Cl–W–O": [85, 90, 92, 95, 172]}, "centre's_charge_e": {"intrinsic": 1.48, "Bader": 2.74}, "dipole_moment_D": 4.92, "highest_filled_level_eV": -8.62, "orbital_gap_eV": 3.96, "zero_point_energy_kJ_per_mol": 276.6, "entropy_at_298_K_J_per_mol_K": 528, "strongest_harmonic_infrared_bands_[cm⁻¹,km/mol]": [[363, 313], [399, 51], [614, 47], [1037, 330], [1132, 174]], "atoms_Å": "W 0.000 0.000 0.000; Cl -1.937 -0.475 -1.138; Cl 0.570 -2.231 -0.193; Cl 0.956 0.451 -2.072; Cl -0.681 2.187 0.196; Cl -0.954 -0.446 2.030; C 3.758 -0.358 1.441; C 3.025 0.598 0.528; C 3.299 2.058 0.805; O 1.631 0.368 0.669; H 3.531 -0.140 2.485; H 3.480 -1.389 1.225; H 4.832 -0.248 1.288; H 3.237 0.368 -0.524; H 2.718 2.694 0.137; H 3.051 2.308 1.837; H 4.358 2.260 0.642"}}, {"species": "WCl4(OiPr)", "name": "tetrachloro(isopropoxo)tungsten", "formula": "C3H7Cl4OW", "spin": "doublet", "⟨S²⟩_in_ωB97M-V": 0.754, "starts_relaxed": {"by the learned potential": 32, "by DFT, until clearly higher": 2}, "in_PBE0-D3(BJ)": {"bonds_to_the_centre": [{"ligand": "Cl", "count": 1, "distances_Å": {"W–Cl": 2.311}, "bond_order": 0.83, "relaxed_force_constant_N_per_m": 222, "ligand's_intrinsic_charge_e": -0.36}, {"ligand": "Cl", "count": 2, "distances_Å": {"W–Cl": 2.257}, "bond_order": 0.96, "relaxed_force_constant_N_per_m": 257, "ligand's_intrinsic_charge_e": -0.28}, {"ligand": "Cl", "count": 1, "distances_Å": {"W–Cl": 2.329}, "bond_order": 0.79, "relaxed_force_constant_N_per_m": 199, "ligand's_intrinsic_charge_e": -0.39}, {"ligand": "OiPr", "count": 1, "distances_Å": {"W–O": 1.781}, "bond_order": 1.22, "relaxed_force_constant_N_per_m": 518, "ligand's_intrinsic_charge_e": -0.08}], "angles_degrees": {"Cl–W–Cl": [88, 89, 121, 175], "Cl–W–O": [90, 95, 119, 120]}, "centre's_charge_e": {"intrinsic": 1.4, "Bader": 2.43}, "centre's_intrinsic_spin_population": 0.86, "dipole_moment_D": 4.95, "highest_filled_level_eV": -6.5, "orbital_gap_eV": 2.77, "zero_point_energy_kJ_per_mol": 272.0, "entropy_at_298_K_J_per_mol_K": 505, "strongest_harmonic_infrared_bands_[cm⁻¹,km/mol]": [[360, 135], [403, 117], [1027, 536], [1114, 132], [3149, 32]], "atoms_Å": "W 0.000 0.000 0.000; Cl -0.797 -2.107 0.511; Cl -2.114 0.659 -0.439; Cl 0.858 0.147 2.083; Cl 0.693 2.192 -0.375; C 2.852 -1.284 -2.701; C 1.872 -0.167 -2.445; C 0.977 0.155 -3.615; O 1.042 -0.561 -1.331; H 3.438 -1.502 -1.809; H 2.329 -2.190 -3.010; H 3.534 -0.988 -3.499; H 2.384 0.736 -2.098; H 0.413 -0.726 -3.923; H 1.589 0.487 -4.455; H 0.283 0.956 -3.360"}}, {"species": "Cl", "name": "chlorine atom", "formula": "Cl", "smiles": "[Cl]", "spin": "doublet", "⟨S²⟩_in_ωB97M-V": 0.752}], "run_times": ["search over shapes, conformers and spins, with the learned potential OrbMol-v2, 2 runs (16 to 17 atoms): 80 to 98 s each on 4 vCPUs (AMD EPYC).", "PBE0-D3(BJ) relaxations and vibrations, in the DFT code, 2 runs (16 to 17 atoms): 1,033 to 2,237 s each on 8 vCPUs (AMD EPYC).", "single points in four functionals, with PBE0's charges and bond orders, in the DFT code, 2 runs (16 to 17 atoms): 243 to 523 s each on 8 vCPUs (AMD EPYC).", "PBE0-D3(BJ) relaxations and vibrations, in the DFT code (1 atoms): 5 s on 4 vCPUs (Intel Xeon).", "single points in four functionals, with PBE0's charges and bond orders, in the DFT code (1 atoms): 7 s on 4 vCPUs (Intel Xeon).", "PBE0 single points without and with spin–orbit coupling, in the DFT code, 2 runs (16 to 17 atoms): 40 to 218 s each on 8 vCPUs (AMD EPYC).", "CCSD(T) in a triple-zeta basis, and MP2 in a quadruple-zeta one, in the DFT code (17 atoms): 29 s on one H200.", "CCSD(T) in a triple-zeta basis, and MP2 in a quadruple-zeta one, in the DFT code (16 atoms): 180 s on one H100.", "PBE0 single points without and with spin–orbit coupling, in the DFT code (2 atoms): 3 s on 4 vCPUs (AMD EPYC).", "CCSD(T) in a triple-zeta basis, and MP2 in a quadruple-zeta one, in the DFT code (1 atoms): 4 s on 4 vCPUs (AMD EPYC).", "PBE0-D3(BJ) single points of the two unrelaxed fragments, in the DFT code (16 atoms): 43 s on 8 vCPUs (AMD EPYC)."]}